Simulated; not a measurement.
{"formula": "CuMoTeO6", "space_group": "P-42_1m", "property": "relaxed structure and formation energy", "method": {"name": "r²SCAN+U+rVV10 (U = 3 eV on Cu and 2.7 eV on Mo)", "program": "dft", "known_error": "On oxides, oxysalts and halides of mono- and divalent Cu in our tests, each left out of the fit of its elements' energies, it missed measured formation enthalpies by 0.02 eV per atom on average. Its competing phases and elements may have used any of our builds. Put on one zero, their energies agreed within 0.13 meV per atom in nine of ten, but about one magnetic run in fifty ended in another state."}, "notes": ["A learned potential took the relaxation's first steps, and DFT finished it. No distortion of lower symmetry was looked for, except any that an order of spins or orbitals brings, so the crystal may be unstable against one.", "The values with spin–orbit coupling rest on a further run, with no atom moved and the spins started along c. All the others leave it out.", "The hull is built from a list of measured and predicted phases of these elements, in the same method. Most of those were relaxed by a learned potential and then loosely by DFT, which in a few left the potential's cell as it was.", "The energies of the metals with a U, and of O₂, F₂ and Cl₂, each have a shift that is fitted to measured formation enthalpies.", "A label such as O1 counts that element's sites, in the structure's order.", "The formation energy is relative to Cu's fitted energy, Mo's fitted energy, trigonal Te and O₂'s fitted energy.", "Our list of phases has no other structure of this formula, so none was compared.", "In our tests on ten oxides and oxychlorides of divalent Cu, the gap in r²SCAN with a U missed measured ones by 0.4 eV on average, and was from 1.0 too narrow to 0.4 too wide.", "r²SCAN+U+rVV10 can choose the wrong magnetic order, or give one to a crystal that really has none."], "caution": "Some of these results are doubtful; see the notes after them.", "values": {"formation_energy_eV_per_atom": -1.367, "energy_above_hull_meV_per_atom": 58, "band_gap_eV": 1.46, "gap_is_direct": false, "least_direct_gap_eV": 1.51, "density_g_per_cm3": 5.51, "volume_Å3_per_atom": 12.84, "magnetic_order": "ferromagnetic", "kind_of_order_is_decided_in_this_method": false, "net_moment_μB_per_formula_unit": 1.0, "formation_energy_with_spin_orbit_eV_per_atom": -1.361, "band_gap_with_spin_orbit_eV": 1.45, "dimensions_of_bonding": 2, "is_polar": false, "nearest_neighbours_Å": {"Mo–O": 1.71, "Te–O": 1.92, "Cu–O": 2.04}, "neighbours": {"Cu": "8 O (4 at 2.04 and 4 at 2.58 Å)", "Mo": "4 O (2 at 1.71 and 2 at 1.84 Å) [MoO₄ tetrahedron, angles 108 to 118°]", "Te": "4 O (2 at 1.92 and 2 at 2.07 Å)", "O1": "1 Mo at 1.71 Å", "O2": "1 Mo at 1.84 Å, 1 Te at 2.07 Å (Mo–O–Te 141°) and 2 Cu at 2.58 Å", "O3": "1 Te at 1.92 Å and 2 Cu at 2.04 Å"}, "shortest_distances_of_other_pairs_Å": {"Cu–Cu": 3.63, "Cu–Mo": 3.78}, "lowest_mixture_of_other_formulas": [{"formula": "CuMoO4", "space_group": "P-1", "share_of_atoms": 0.667, "formation_energy_eV_per_atom": -1.56, "structure_is_from": "the Materials Project"}, {"formula": "TeO2", "space_group": "P4_32_12", "share_of_atoms": 0.333, "formation_energy_eV_per_atom": -1.156, "structure_is_from": "the Materials Project"}], "energy_above_that_mixture_meV_per_atom": 58}, "structure": {"cell": {"a": 5.136, "c": 8.761}, "sites": [["Cu", "2a", 0, 0, 0], ["Mo", "2c", 0, 0.5, 0.3161], ["Te", "2c", 0, 0.5, 0.7578], ["O", "4e", 0.1907, 0.6907, 0.4313], ["O", "4e", 0.2824, 0.7824, 0.7923], ["O", "4e", 0.3033, 0.8033, 0.0959]], "relaxed_in": "r²SCAN+U+rVV10 (U = 3 eV on Cu and 2.7 eV on Mo)", "before_relaxation": {"source": "a calculated one from the Open Quantum Materials Database", "space_group": "P-42_1m", "cell": {"a": 5.142, "c": 8.684}, "sites": [["Cu", "2a", 0, 0, 0], ["Mo", "2c", 0, 0.5, 0.3182], ["Te", "2c", 0, 0.5, 0.754], ["O", "4e", 0.1943, 0.6943, 0.4356], ["O", "4e", 0.2822, 0.7822, 0.7919], ["O", "4e", 0.3009, 0.8009, 0.0971]]}}, "notes_on_the_results": {"notes": ["Through its 8 O, Cu shares edges with 4 Cu and 4 Te, and corners with 4 Mo. Through its 4 O, Mo shares corners with 4 Cu and 2 Te. Through its 4 O, Te shares edges with 4 Cu, and corners with 2 Mo.", "The strongest bonds, judged by their lengths, form layers, and the shortest contact between those is O–O at 2.90 Å.", "The magnetic order is undecided, since the lowest states are too close to rank with confidence.", "Occupations of the d shells' natural orbitals, out of 1 for each spin, with U = 3 eV on Cu and 2.7 eV on Mo: Cu, majority 1.00 × 3, 0.99 × 2 and minority 1.00, 0.99 × 3, 0.26; Mo, 0.42, 0.41, 0.40, 0.39, 0.36 in both spins.", "The electrons with a U may settle in several states, and this is the lowest that a search found in this cell.", "The band gap is indirect, from a point near k = (0.42, 0.42, 0.5) to M. Both edges of the gap belong to the minority spin. The least direct gap within one spin lies at A. Here k is in the reciprocal axes of the conventional cell."]}, "run_times": {"relaxation_and_ground_state": ["The learned potential PET-MAD, first guess at the structure, which DFT may not use (18 atoms): 13 s on 4 vCPUs (AMD EPYC).", "r²SCAN+U+rVV10 single point, 7 runs (18 atoms): from 11 s (75 k-points, light settings) to 25 s (75 k-points, spin-polarised) on 4 vCPUs (AMD EPYC), summing to 2.2 min.", "r²SCAN+U+rVV10 single point, 8 runs (spin-polarised, light settings): from 8 s (18 atoms, 75 k-points) to 56 s (72 atoms, 16 k-points) on 16 vCPUs (AMD EPYC), summing to 3.3 min.", "r²SCAN+U+rVV10 search for the lowest filling of the orbitals, 2 runs (18 atoms, 18 k-points, spin-polarised, light settings): 26 s to 1.8 min each on 4 vCPUs (AMD EPYC).", "r²SCAN+U+rVV10 relaxation, 4 runs (spin-polarised): from 16 s (18 atoms, 75 k-points, 9 steps) to 43 s (36 atoms, 100 k-points, 2 steps) on 16 vCPUs (AMD EPYC), summing to 99 s.", "r²SCAN+U+rVV10 single point with band energies, 3 runs (18 atoms, spin-polarised): from 14 s (36 k-points, bands at 20 k-points) to 25 s (200 k-points, bands at 48 k-points) on 16 vCPUs (AMD EPYC), summing to 57 s.", "r²SCAN+U+rVV10+SOC single point with band energies (18 atoms, 36 k-points, bands at 20 k-points): 20 s on 16 vCPUs (AMD EPYC).", "Together these used 2.0 vCPU-hours."]}}